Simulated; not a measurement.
{"material": "amorphous SiO₂/largely crystalline HfO₂ with an oxide layer of 75% Ge and 25% Dy", "family": "dipole layers between amorphous silica and largely crystalline hafnia", "design": {"dopant": "Dy", "codopant": "Ge", "share": 75}, "added_cations_1e14_per_cm2": {"Dy": 1.81, "Ge": 5.44}, "method": "Learned potentials made this structure. NEP89 quenched the two films, and PET-MAD relaxed them, and then, with every mass set to 25 u, melted the middle of the stack at 5000 K, held it at 3200 K for 4.5 ps, cooled it to 1400 K in 9 ps and then to 100 K, and relaxed it. r²SCAN in our DFT code at 500 eV (PAW, Γ point, dipole correction) then relaxed it for up to 12 steps, towards 0.12 eV/Å. Atoms tagged 0 stayed where the potentials put them, and those tagged 2 moved as one body. The undoped stacks' and crystalline oxides' values were calculated beforehand in our DFT code, with the same PAW files. A threshold shift is the vacuum step of a blank, which is the same stack with a layer of HfO₂, less this stack's. The learned potential is poor for open 4f shells, so it melted Y in place of Dy, and only the DFT relaxation tells the two apart. There Dy is trivalent, with its 4f electrons held in the core, so their levels are left out of the gap.", "check_against_measurements": "This method missed its check: for six elements, differences between mean shifts were 0.32 V off, where 0.25 was allowed and predicting no change gives 0.44. That supports a large change's direction, and not its size. The other quantities are unchecked. Measured with Dy alone, in other stacks: about −0.25 V from a 1 nm cap, of which an unknown share reached the interface (Van Elshocht et al., Journal of Vacuum Science and Technology B 27, 209, 2009). No measured shift was compared for Ge.", "limits": "There is no silicon channel, gate metal or fixed charge, and the layer was put at the interface by hand. The potentials have no explicit long-range electrostatics. PET-MAD's energies favour large dipoles more than r²SCAN's do, so it probably exaggerates differences between layers. The slab's free faces can set its gap. The melt's height is fixed by an assumed volume for each oxide, which the added thickness mostly repeats.", "note": "This is one small glass. Its step scatters from glass to glass by 0.6 to 1.2 V, depending on the layer, so only the mean of many is a prediction. A state's shares are as our DFT code divides it among the atoms, and another division would give other shares.", "caution": "Some of these results are doubtful; see the notes after them.", "zero_of_the_shifts": "The blank only adds HfO₂ to HfO₂, which should shift nothing, yet its vacuum step lies 0.26 ± 0.05 V from that of the stack with no layer, for an unknown cause. So the zero of these shifts is unsure by about that much, and those from the blank were mostly more negative than the measured ones. This layer's mean shift is negative from the blank and positive from the stack with no layer, so the calculation doesn't show which way it moves a threshold.", "threshold_shift_of_all_cells_V": {"mean": -0.14, "standard_error": 0.072, "cells": 127, "mean_from_the_stack_with_no_layer": 0.128}, "r2SCAN": {"vacuum_step_hafnia_less_silica_eV": 1.071, "slab_gap_eV": 2.506, "highest_filled_state_shares": {"O": 0.95, "Si": 0.0, "Hf": 0.05, "Ge": 0.0, "Dy": 0.0}, "lowest_empty_state_shares": {"O": 0.54, "Si": 0.46, "Hf": 0.0, "Ge": 0.0, "Dy": 0.0}, "threshold_shift_V": -1.525, "largest_force_left_eV_per_angstrom": 0.137, "dopants": {"Dy": {"effective_coordination_number": 5.92, "oxygen_bond_angstrom": 2.305, "share_of_its_oxygens_on_Si": 0.33, "share_of_its_oxygens_on_Hf": 0.67}, "Ge": {"effective_coordination_number": 4.39, "oxygen_bond_angstrom": 1.802, "share_of_its_oxygens_on_Si": 0.23, "share_of_its_oxygens_on_Hf": 0.73}}, "Si_O_Si_bridges": 41, "oxygens_on_one_Si": 13, "O_O_bonds": 0}, "structure_from_the_learned_potentials": {"cell_angstrom": [10.5, 10.5, 30.0], "elements": "O O Si Si Si O O O Si O O Si O O Si O Si O Si Si O O O O O Si O Si O O O O Si O Si Si O O Si O O O O Si O O O O O O Si O O Si O O O O O O Si O Si O Si Si O O O Si Si O O O O O O O Hf O O Hf O Hf O Hf Hf O Hf O Hf Hf O O Hf O O O Hf O O O O O O Hf O O Hf O O Hf O O Hf O Hf O Hf O Hf Hf Hf O Hf O Hf O O O Hf O O O O O O O O O Hf O O Hf O O Ge Ge O Ge Ge O Dy Ge O O O Dy O O O O O O O Ge O", "tags": "11100011100110011011101000011110000000100010011110101111001111101011100022111121112122111221121122212221122111211111211112212211121212112211111211111111111111111111111", "positions_angstrom": [[4.656, 2.395, 9.539], [10.296, 1.329, 9.467], [1.422, 6.643, 11.157], [5.177, 0.056, 7.203], [10.236, 8.836, 7.589], [8.065, 0.122, 8.902], [6.489, 1.668, 15.247], [1.64, 10.452, 10.807], [5.887, 9.552, 12.248], [1.141, 4.42, 7.982], [4.697, 5.555, 6.022], [1.097, 3.548, 11.925], [7.027, 8.877, 11.306], [2.021, 5.082, 5.618], [1.091, 3.98, 6.416], [4.714, 8.489, 12.549], [4.491, 6.976, 11.977], [6.965, 6.523, 7.166], [9.435, 10.486, 9.799], [4.758, 4.094, 9.67], [1.179, 6.531, 9.565], [5.476, 10.496, 8.766], [7.983, 6.939, 9.546], [4.266, 1.364, 6.804], [8.49, 2.088, 7.173], [3.159, 6.142, 6.148], [2.283, 10.496, 5.832], [5.131, 0.969, 9.947], [1.014, 5.156, 11.613], [1.722, 2.606, 10.706], [9.208, 8.161, 13.766], [9.384, 10.019, 6.793], [2.674, 8.983, 6.346], [4.204, 9.258, 6.924], [2.622, 1.268, 6.816], [8.585, 3.684, 6.83], [8.774, 4.814, 8.01], [2.877, 6.382, 7.735], [1.378, 1.263, 9.83], [6.706, 0.15, 6.597], [2.934, 7.616, 5.464], [1.292, 8.655, 7.178], [1.015, 9.708, 13.307], [8.154, 0.487, 7.324], [1.854, 2.555, 6.238], [9.602, 10.174, 11.384], [3.238, 4.664, 9.657], [5.604, 6.824, 10.78], [6.809, 3.912, 13.674], [9.471, 7.399, 7.396], [7.12, 3.179, 15.089], [7.084, 4.106, 6.239], [7.905, 6.535, 12.169], [0.6, 9.556, 11.757], [5.267, 0.371, 11.374], [4.703, 5.807, 13.073], [10.009, 3.853, 5.983], [5.543, 4.683, 8.386], [4.056, 0.652, 14.801], [0.573, 7.932, 11.584], [7.188, 7.256, 10.925], [0.119, 8.382, 17.729], [5.59, 0.304, 14.996], [2.164, 1.002, 8.376], [8.427, 6.698, 13.737], [2.068, 5.464, 8.799], [6.423, 5.82, 18.745], [5.589, 4.166, 11.04], [8.695, 2.719, 15.15], [8.352, 6.4, 8.028], [6.032, 5.204, 6.912], [10.206, 9.215, 9.17], [9.387, 3.37, 22.891], [1.881, 10.231, 22.272], [10.193, 1.866, 20.851], [4.474, 3.386, 18.764], [10.398, 9.958, 15.655], [8.332, 7.414, 19.718], [3.323, 8.631, 22.721], [6.154, 9.844, 16.191], [7.548, 1.42, 20.811], [1.449, 10.073, 17.111], [9.965, 8.715, 24.536], [5.995, 3.524, 21.827], [1.911, 1.636, 24.197], [3.092, 1.595, 22.534], [10.292, 3.705, 14.338], [5.065, 5.767, 21.576], [0.353, 6.305, 17.042], [4.14, 3.413, 22.687], [8.698, 1.452, 22.686], [0.716, 0.046, 20.618], [9.388, 3.554, 18.912], [6.822, 4.787, 23.432], [5.97, 0.2, 21.687], [1.626, 3.121, 18.615], [9.778, 7.065, 22.65], [7.224, 7.778, 24.462], [5.949, 6.651, 23.511], [3.385, 8.02, 20.744], [9.892, 10.206, 22.396], [1.516, 3.587, 22.398], [1.992, 8.683, 24.351], [6.768, 2.186, 22.994], [2.52, 6.866, 18.222], [0.638, 6.957, 24.111], [1.735, 6.846, 22.412], [2.234, 1.726, 20.705], [5.918, 7.309, 20.432], [2.377, 5.077, 20.68], [1.904, 5.062, 24.42], [5.027, 4.549, 17.324], [7.346, 1.017, 17.986], [10.132, 3.087, 12.417], [8.735, 1.716, 19.271], [7.215, 6.841, 14.752], [8.731, 5.274, 22.652], [5.307, 8.244, 18.299], [0.79, 3.753, 20.374], [0.53, 4.342, 16.365], [1.729, 6.952, 20.182], [3.035, 5.207, 22.712], [0.523, 3.419, 24.092], [4.332, 2.843, 13.197], [8.394, 8.574, 23.057], [9.907, 1.454, 24.379], [3.062, 2.425, 14.744], [7.519, 4.461, 20.869], [1.872, 10.362, 18.998], [7.391, 10.368, 23.055], [3.436, 1.725, 18.987], [9.928, 5.245, 24.432], [8.899, 6.138, 17.302], [5.408, 8.422, 22.274], [7.379, 7.023, 21.965], [7.942, 9.056, 17.704], [3.953, 6.798, 23.772], [4.319, 0.055, 22.959], [6.696, 4.058, 16.371], [0.338, 8.45, 20.323], [8.616, 5.368, 19.342], [6.397, 9.479, 20.085], [4.833, 1.732, 20.968], [0.699, 10.304, 23.985], [4.689, 6.442, 16.569], [1.855, 3.557, 13.37], [3.817, 7.719, 17.417], [5.309, 4.179, 12.803], [3.011, 9.012, 16.59], [0.206, 8.652, 14.503], [6.244, 9.997, 18.249], [0.991, 2.218, 15.237], [8.487, 0.486, 16.176], [0.926, 2.65, 17.042], [0.362, 5.804, 18.984], [9.925, 5.105, 21.023], [10.167, 1.4, 17.464], [6.978, 7.156, 16.83], [2.98, 6.946, 11.442], [3.836, 3.699, 15.962], [4.74, 0.398, 18.412], [0.947, 7.334, 15.334], [6.337, 10.21, 13.632], [9.457, 5.492, 14.108], [2.43, 1.439, 17.0], [9.375, 8.616, 18.988], [9.46, 10.305, 19.499]]}, "structure_after_r2SCAN": {"cell_angstrom": [10.5, 10.5, 30.0], "elements": "O O Si Si Si O O O Si O O Si O O Si O Si O Si Si O O O O O Si O Si O O O O Si O Si Si O O Si O O O O Si O O O O O O Si O O Si O O O O O O Si O Si O Si Si O O O Si Si O O O O O O O Hf O O Hf O Hf O Hf Hf O Hf O Hf Hf O O Hf O O O Hf O O O O O O Hf O O Hf O O Hf O O Hf O Hf O Hf O Hf Hf Hf O Hf O Hf O O O Hf O O O O O O O O O Hf O O Hf O O Ge Ge O Ge Ge O Dy Ge O O O Dy O O O O O O O Ge O", "tags": "11100011100110011011101000011110000000100010011110101111001111101011100022111121112122111221121122212221122111211111211112212211121212112211111211111111111111111111111", "positions_angstrom": [[4.667, 2.39, 9.511], [10.286, 1.338, 9.414], [1.437, 6.713, 11.107], [5.177, 0.056, 7.203], [10.236, 8.836, 7.589], [8.065, 0.122, 8.902], [6.561, 1.699, 15.128], [1.646, 10.515, 10.783], [5.863, 9.565, 12.266], [1.141, 4.42, 7.982], [4.697, 5.555, 6.022], [1.06, 3.631, 11.892], [7.011, 8.933, 11.296], [2.021, 5.082, 5.618], [1.091, 3.98, 6.416], [4.684, 8.5, 12.509], [4.492, 6.996, 11.92], [6.965, 6.523, 7.166], [9.44, 10.497, 9.788], [4.747, 4.083, 9.656], [1.161, 6.552, 9.519], [5.476, 10.496, 8.766], [7.992, 6.964, 9.531], [4.266, 1.364, 6.804], [8.49, 2.088, 7.173], [3.159, 6.142, 6.148], [2.283, 10.496, 5.832], [5.135, 0.972, 9.954], [1.025, 5.241, 11.58], [1.662, 2.677, 10.659], [9.237, 8.347, 13.757], [9.384, 10.019, 6.793], [2.674, 8.983, 6.346], [4.204, 9.258, 6.924], [2.622, 1.268, 6.816], [8.585, 3.684, 6.83], [8.774, 4.814, 8.01], [2.877, 6.382, 7.735], [1.361, 1.315, 9.817], [6.706, 0.15, 6.597], [2.934, 7.616, 5.464], [1.292, 8.655, 7.178], [1.054, 9.824, 13.284], [8.154, 0.487, 7.324], [1.854, 2.555, 6.238], [9.617, 10.222, 11.371], [3.228, 4.644, 9.626], [5.637, 6.852, 10.754], [6.795, 3.928, 13.53], [9.471, 7.399, 7.396], [7.115, 3.242, 14.963], [7.084, 4.106, 6.239], [7.96, 6.656, 12.163], [0.625, 9.629, 11.755], [5.268, 0.387, 11.38], [4.652, 5.817, 13.005], [10.009, 3.853, 5.983], [5.543, 4.683, 8.386], [4.042, 0.808, 14.822], [0.625, 8.014, 11.554], [7.204, 7.313, 10.919], [0.169, 8.704, 17.771], [5.557, 0.396, 14.999], [2.164, 1.002, 8.376], [8.438, 6.888, 13.74], [2.068, 5.464, 8.799], [6.522, 5.883, 18.319], [5.583, 4.194, 11.0], [8.702, 2.858, 15.046], [8.352, 6.4, 8.028], [6.032, 5.204, 6.912], [10.206, 9.215, 9.17], [9.227, 3.835, 22.89], [1.722, 10.696, 22.271], [10.049, 2.3, 20.815], [4.372, 3.756, 18.599], [10.415, 10.204, 15.63], [8.292, 7.742, 19.616], [3.164, 9.096, 22.719], [6.041, 9.988, 16.267], [7.448, 1.804, 20.776], [1.449, 10.358, 17.145], [9.806, 9.18, 24.534], [5.815, 4.077, 21.83], [1.752, 2.101, 24.196], [2.933, 2.059, 22.533], [10.274, 3.886, 14.308], [4.888, 6.208, 21.611], [0.347, 6.563, 17.035], [3.981, 3.878, 22.685], [8.539, 1.917, 22.685], [0.583, 0.487, 20.608], [9.264, 3.934, 18.863], [6.663, 5.252, 23.43], [5.84, 0.746, 21.682], [1.517, 3.435, 18.615], [9.618, 7.53, 22.648], [7.065, 8.242, 24.461], [5.789, 7.116, 23.509], [3.362, 8.387, 20.725], [9.732, 10.671, 22.394], [1.357, 4.052, 22.396], [1.833, 9.147, 24.349], [6.572, 2.626, 22.889], [2.512, 7.164, 18.246], [0.479, 7.422, 24.109], [1.576, 7.311, 22.411], [2.084, 2.162, 20.713], [5.517, 7.91, 20.544], [2.258, 5.508, 20.691], [1.745, 5.527, 24.419], [5.07, 4.828, 17.158], [7.246, 1.324, 17.955], [10.085, 3.221, 12.373], [8.622, 2.095, 19.236], [7.202, 7.054, 14.718], [8.572, 5.739, 22.65], [5.242, 8.492, 18.392], [0.647, 4.186, 20.352], [0.492, 4.604, 16.317], [1.609, 7.34, 20.14], [2.876, 5.672, 22.71], [0.364, 3.884, 24.09], [4.27, 2.844, 13.094], [8.235, 9.039, 23.056], [9.748, 1.919, 24.377], [3.026, 2.572, 14.745], [7.31, 4.942, 20.81], [1.8, 10.772, 19.019], [7.232, 10.832, 23.053], [3.362, 2.123, 19.022], [9.768, 5.71, 24.43], [8.923, 6.527, 17.192], [5.249, 8.887, 22.272], [7.188, 7.52, 21.954], [7.98, 9.395, 17.652], [3.794, 7.263, 23.771], [4.16, 0.52, 22.957], [6.648, 4.104, 16.206], [0.263, 8.868, 20.346], [8.441, 5.732, 19.26], [6.258, 9.932, 20.095], [4.664, 2.206, 20.894], [0.54, 10.769, 23.983], [4.662, 6.764, 16.485], [1.84, 3.648, 13.31], [3.8, 7.98, 17.405], [5.251, 4.182, 12.754], [2.999, 9.306, 16.627], [0.212, 8.861, 14.531], [6.131, 10.361, 18.249], [0.936, 2.44, 15.228], [8.498, 0.702, 16.214], [0.88, 2.931, 17.029], [0.333, 6.112, 18.99], [9.753, 5.494, 21.013], [10.082, 1.718, 17.459], [6.971, 7.515, 16.796], [3.014, 6.984, 11.294], [3.845, 3.951, 15.76], [4.618, 0.735, 18.394], [0.988, 7.564, 15.342], [6.265, 10.183, 13.673], [9.462, 5.685, 14.1], [2.405, 1.768, 16.974], [9.338, 8.976, 18.96], [9.35, 10.679, 19.49]]}, "notes_on_the_results": {"known_limit": "Where our DFT code holds a lanthanide's 4f shell in the core, it uses pslibrary's PAW files with an added f projector. That projector was set by agreement with VASP, so a repeat in VASP isn't wholly independent. "}, "run_times": ["melt and quench of 2 cells with the learned potential PET-MAD, 64 runs (167 atoms): 2,056 to 4,812 s each on 4 vCPUs (AMD EPYC, Intel Xeon).", "r²SCAN relaxation in our DFT code, 127 runs (167 atoms): 103 to 2,742 s each on 16 vCPUs (AMD EPYC, Intel Xeon).", "HSE06 single point in our DFT code, 4 runs (167 atoms): 572 to 2,752 s each on 16 vCPUs (AMD EPYC, Intel Xeon)."]}